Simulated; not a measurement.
{"formula": "Zn", "space_group": "P6_3/mmc", "property": "Bader charges", "method": {"name": "r²SCAN, with Bader's analysis of the density", "program": "our DFT code", "known_error": "In our tests on over 100 crystals, our DFT code's and VASP's mean charges of an element differed by 0.01 e in the median, and by about 0.3 e at most, in perchlorates, where our DFT code's match a calculation with all the electrons."}, "notes": ["A Bader charge is not an oxidation state: in a salt it's usually smaller, and in an alloy it also counts how the atoms share the space.", "Our own script averages the atoms' charges, and gives any maximum of the density on a bond between two like atoms of a non-metal or metalloid to those atoms.", "Electrons between the atoms, as in an electride, count as an atom's unless the density has a maximum there."], "caution": "The crystal's structure or ground state is in some doubt; see the notes after the results.", "structure": {"cell": {"a": 2.623, "c": 4.812}, "sites": [["Zn", "2c", "1/3", "2/3", 0.25]], "relaxed_in": "r²SCAN", "starting_structure": "a measured one from the Crystallography Open Database"}, "values": {"mean_charges_e": {"Zn": 0.0}, "mean_basin_volumes_Å3": {"Zn": 14.3}}, "ground_state": {"method": "r²SCAN", "program": "our DFT code", "energy_above_hull_meV_per_atom": 0, "magnetic_order": "none"}, "notes_on_the_results": {"notes": ["The remaining notes are on the crystal's structure and ground state.", "Its volume ends 6% smaller than in the measured structure from which it began, which is beyond the usual error."]}, "run_times": {"this_property": ["Our DFT code, r²SCAN single point with Bader charges (2 atoms, 8,750 k-points): 4 s on 4 vCPUs (AMD EPYC)."]}}